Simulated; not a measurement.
{"formula": "Ca2GaBi4", "space_group": "I4/mmm", "property": "Bader charges", "method": {"name": "r²SCAN+rVV10, with Bader's analysis of the density", "program": "our DFT code", "known_error": "In our tests on over 100 crystals, our DFT code's and VASP's mean charges of an element differed by 0.01 e in the median, and by about 0.3 e at most, in perchlorates, where our DFT code's match a calculation with all the electrons."}, "notes": ["A Bader charge is not an oxidation state: in a salt it's usually smaller, and in an alloy it also counts how the atoms share the space.", "Our own script averages the atoms' charges, and gives any maximum of the density on a bond between two like atoms of a non-metal or metalloid to those atoms.", "Electrons between the atoms, as in an electride, count as an atom's unless the density has a maximum there.", "The values leave out spin–orbit coupling."], "structure": {"cell": {"a": 6.673, "c": 9.61}, "sites": [["Ca", "4c", 0, 0.5, 0], ["Ga", "2a", 0, 0, 0], ["Bi", "8f", 0.25, 0.25, 0.25]], "relaxed_in": "r²SCAN+rVV10", "starting_structure": "a calculated one from the Alexandria database"}, "values": {"mean_charges_e": {"Ca": 1.38, "Ga": -0.18, "Bi": -0.65}, "mean_basin_volumes_Å3": {"Ca": 15.4, "Ga": 24.6, "Bi": 39.6}}, "ground_state": {"method": "r²SCAN+rVV10", "program": "our DFT code", "energy_above_hull_meV_per_atom": 87, "magnetic_order": "none"}, "run_times": {"this_property": ["Our DFT code, r²SCAN+rVV10 single point with Bader charges (7 atoms, 432 k-points): 23 s on 4 vCPUs (AMD EPYC)."]}}